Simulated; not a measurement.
{"formula": "SrMgAu2Ge2", "space_group": "P-3m1", "property": "optical response and colour of a metal", "method": {"name": "r²SCAN", "program": "dft", "known_error": "In our tests on 21 metals, its reflectance near 633 nm missed the measured one by 4 percentage points in the median, but by 19 to 28 in copper, TiN and AuAl₂, and in an earlier test by 38 in VN."}, "notes": ["The spectrum is that of independent particles, without local fields or spin–orbit coupling. The free electrons' damping isn't calculated, but taken as 0.1 eV. The transitions between bands are smeared by 0.1 eV, and their lifetimes, which would smooth peaks and dips, are left out.", "A reflectance is a flat surface's at normal incidence, and the colour is that of its mirror reflection in daylight. They and ε are means over polarisations. The film is free-standing and has that mean ε, and the sunlight is AM1.5G. The sphere is far smaller than the wavelength, and a value for a range is a mean over photon energy. The dip is the lowest clear local minimum from 390 to 750 nm, and its place is only rough.", "r²SCAN puts the filled d bands of Au too high, so any transitions from them begin too low, in a true metal by some tenths of an eV.", "The lowest plasmon is taken as the first energy at which ε₁ rises through zero with an ε₂ under 2, or under 5 if that zero is sharp. The strongest peak of energy loss can lie far higher. Over 8 eV ε₁ often grazes zero, so the plasmon can be many eV wide, and another zero could have counted. Its energy hasn't been tested against measurement."], "values": {"unscreened_plasma_energy_of_free_electrons_eV": 4.55, "least_unscreened_plasma_energy_over_polarisations_eV": 4.09, "polarisation_of_plasmon_and_onset": "across c", "lowest_plasmon_eV": 13.21, "interband_onset_eV": null, "reflectance_percent": {"450 nm": 39, "550 nm": 41, "633 nm": 51, "650 nm": 53}, "permittivity_at_633_nm": {"ε1": -2.5, "ε2": 14}, "dip_in_reflectance": {"wavelength_nm": 510, "reflectance_percent": 37}, "interband_ε2": {"0.5 eV": 32, "0.75 eV": 19, "1 eV": 23, "1.25 eV": 22, "1.5 eV": 17, "2 eV": 13, "3 eV": 14, "5 eV": 5.7}, "plasmonic_quality_−ε1/ε2_at_633_nm": 0.18, "colour_CIELAB": {"L*": 71, "a*": 9, "b*": 4, "C*": 9}, "sunlight_absorbed_by_an_opaque_piece_percent": 47, "daylight_through_a_10_nm_film_percent": 39, "width_of_hyperbolic_range_eV": 0.0, "absorption_of_a_small_sphere_in_water_um2_per_um3": {"400 to 700 nm": 17, "700 to 1350 nm": 7.1}, "mean_interband_ε2_from_800_to_2500_nm": 21}, "structure": {"cell": {"a": 4.438, "c": 7.445}, "sites": [["Sr", "1a", 0, 0, 0], ["Mg", "1b", 0, 0, 0.5], ["Au", "2d", "1/3", "2/3", 0.318], ["Ge", "2d", "1/3", "2/3", 0.7214]], "relaxed_in": "r²SCAN", "starting_structure": "a calculated one from the Alexandria database"}, "ground_state": {"method": "r²SCAN", "program": "dft", "energy_above_hull_meV_per_atom": 39, "magnetic_order": "none"}, "notes_on_the_results": {"notes": ["The free electrons' plasma energy is 4.55 eV (4.8 across c and 4.1 along c). The plasmon is given for light polarised across c, where the crystal conducts best. That polarisation's ε₁ first rises through zero at 2.24 eV, but with an ε₂ of 12 that is too damped to count as a plasmon. The lowest zero that is sharp, or has little loss, is the plasmon at 13.21 eV.", "Up to 8 eV, the mean ε₂ of the transitions between bands has local peaks of 24 at 1.1 eV and 16 at 3.2 eV. For light polarised across c, the ε₂ of the transitions between bands is already over 1 at 0.3 eV, the lowest energy that is looked at, so no onset is given. A clear window, in which it stays under 1 just above the plasmon, is looked for only where the plasmon lies under 5 eV.", "At 633 nm, depending on the polarisation, it reflects 52% across c and 50% along c, a contrast of 2 points.", "Between 0.5 and 5 eV, a small sphere of it in water absorbs with its most prominent peak at 2.24 eV, where its cross-section for each volume is 21 μm² per μm³ and ε is 0.82 + 7.3i for the polarisation that absorbs most. By 5 eV that cross-section has risen further, to 82. The sphere's plasmon needs ε₁ near −3.5 and a small ε₂.", "From 4.95 eV to 6.24 eV, ε₁ is negative for one polarisation and positive for another, and that is the widest of several such stretches. But to count as hyperbolic it has to be larger in size than ε₂ in both, and no such range is 0.05 eV wide. Within that stretch it comes nearest at 5.52 eV, where ε is −3.1 + 4.5i across c and 1.6 + 5.4i along c."]}, "run_times": {"this_property": ["r²SCAN single point with independent-particle optics (6 atoms, 576 k-points, 86 bands, k·p interpolation between the k-points): 51 s on 4 vCPUs (AMD EPYC)."]}}